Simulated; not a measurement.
{"formula": "BaWO4", "space_group": "I4_1/a", "property": "relaxed structure and ground state", "method": {"name": "PBEsol", "program": "VASP 6.6.1", "in_general": "The crystal is relaxed with density functional theory in VASP, a plane-wave PAW code, using PBEsol, a GGA functional, with spin. DFT starts from a learned potential's guess (PET-MAD or PET-OMat) where that lies near the starting structure, and from the starting structure too where the guess goes far. A few collinear magnetic orders are tried wherever a moment survives, and the relaxation keeps the starting symmetry unless such an order lowers it. All this is at 0 K, for perfectly ordered crystals, without zero-point energy, spin–orbit coupling, a Hubbard U or long-range dispersion forces. VASP gives the energies, forces and stresses, and our own optimiser moves the atoms and the cell, with the stress corrected for the finite cutoff."}, "structure": {"origin_choice": 2, "cell": {"a": 5.608, "c": 12.554}, "sites": [["Ba", "4a", 0, 0.25, 0.125], ["W", "4b", 0, 0.25, 0.625], ["O", "16f", 0.1289, 0.0188, 0.7046]], "relaxed_in": "PBEsol", "starting_structure": "a calculated one from the Materials Project", "before_relaxation": {"space_group": "I4_1/a", "origin_choice": 2, "cell": {"a": 5.667, "c": 12.739}, "sites": [["Ba", "4a", 0, 0.25, 0.125], ["W", "4b", 0, 0.25, 0.625], ["O", "16f", 0.1255, 0.0193, 0.7036]]}}, "values": {"volume_Å3_per_atom": 16.45, "density_g_per_cm3": 6.48, "formation_energy_eV_per_atom": -2.698, "band_gap_eV": 4.69, "least_direct_gap_eV": 4.74, "magnetic_order": "none"}, "notes_on_the_results": {"notes": ["Relaxed BaWO₄: space group I4_1/a, 12 atoms in the primitive cell, 16.45 Å³ per atom, 6.48 g/cm³", "Neighbours: Ba has 8 O (4 at 2.72 and 4 at 2.76 Å) [BaO₈ triangular dodecahedron]. W has 4 O at 1.79 Å [WO₄ tetrahedron]. O has 1 W at 1.79 Å and 2 Ba at 2.72 and 2.76 Å. The shortest Ba–W distance is 3.97 Å.", "Formation energy: −2.698 eV per atom, from bcc Ba (space group Im-3m), bcc W (space group Im-3m) and O₂ molecules.", "Magnetism: no moments survive from a start with parallel spins.", "Band gap (PBEsol): 4.69 eV, indirect, from Γ to the zone-boundary point k = (0, 0, 1). The least direct gap is 4.74 eV, at Γ. Here k is in the reciprocal axes of the conventional cell."]}, "run_times": {"this_calculation": ["VASP, PBEsol single point, 2 runs (12 atoms): 46 s (128 k-points) and 58 s (32 k-points, spin-polarised, light settings) on 16 vCPUs.", "The learned potential PET-OMat, finite-difference Hessian to precondition DFT's relaxation (12 atoms): 11 s on 4 vCPUs (AMD EPYC).", "VASP, PBEsol relaxation (12 atoms, 32 k-points, 5 steps): 2.7 min on 16 vCPUs (AMD EPYC).", "VASP, PBEsol single point with band energies (12 atoms, 4×4×4 k-mesh, bands at 50 k-points): 85 s on 16 vCPUs (AMD EPYC).", "Together these used 94 vCPU-minutes."]}}